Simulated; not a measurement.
{"formula": "La3Ir7Cu2", "space_group": "R-3m", "property": "Mössbauer parameters", "of": {"nucleus": "193Ir"}, "method": {"name": "r²SCAN", "program": "dft", "known_error": "These runs use's own PAW data, which differ from the ground state's."}, "notes": ["Spin–orbit coupling is left out, which can move the gradients at and beside Ir. In our tests it moved some heavy elements' by next to nothing, and Bi's in Bi₂Se₃ by over half."], "structure": {"cell": {"a": 5.393, "c": 25.58}, "sites": [["La", "3a", 0, 0, 0], ["La", "6c", 0, 0, 0.14], ["Ir", "3b", 0, 0, 0.5], ["Ir", "18h", 0.1648, 0.8352, 0.2529], ["Cu", "6c", 0, 0, 0.3341]], "relaxed_in": "r²SCAN", "starting_structure": "a calculated one from the Alexandria database"}, "values": {"sites": {"Ir1": {"isomer_shift_mm_per_s": 1.14, "quadrupole_splitting_mm_per_s": -2.95, "Vzz_1e21_V_per_m2": -19.2, "asymmetry": 0, "Vzz_axis": "along c"}, "Ir2": {"isomer_shift_mm_per_s": 1.03, "quadrupole_splitting_mm_per_s": -4.0, "Vzz_1e21_V_per_m2": -25.8, "asymmetry": 0.17, "Vzz_axis": "at 61° to its shortest bond (to Cu)"}}, "mean_isomer_shift_mm_per_s": 1.05}, "ground_state": {"method": "r²SCAN", "program": "dft", "energy_above_hull_meV_per_atom": 0, "magnetic_order": "none"}, "notes_on_the_results": {"notes": ["The parameters are for atoms at rest. Velocities are for the γ ray of 73 keV. The splitting has the sign of eQVzz, for the ground level's tabulated quadrupole moment Q of +751 mb (Stone, IAEA, INDC(NDS)-0833, 2021). A site's number counts its element's sites in the structure's order.", "By Löwdin's projections in the DFT code, Ir1's d orbitals hold 7.94 electrons, and dxy + dx²−y² − (dxz + dyz)/2 − dz² is +0.34, with z along the axis of Vzz; Ir2's d orbitals hold 8.03 electrons, and dxy + dx²−y² − (dxz + dyz)/2 − dz² is +0.26, with z along the axis of Vzz. These counts move charge from anions to cations, so they compare only between sites with like neighbours, and to about 0.03 electron. A positive imbalance makes Vzz more positive, but uneven p orbitals, which aren't counted, often outweigh it.", "The isomer shift is against Ir metal, from the density at the nucleus by a straight line that is fitted to the measured shifts of 7 sites. So few sites make the known error itself unsure, and five of them are complex ions, which we calculated in salts of our own choice."]}, "run_times": {"this_property": ["r²SCAN single point with electric field gradients (12 atoms, 864 k-points): 61 s on 4 vCPUs (Intel Xeon).", "r²SCAN single point with electric field gradients on a coarser k-mesh as a check (12 atoms, 500 k-points): 49 s on 4 vCPUs (Intel Xeon).", "r²SCAN single point (12 atoms, 500 k-points): 44 s on 4 vCPUs (AMD EPYC).", "Together these used 10 vCPU-minutes."]}}